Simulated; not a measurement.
{"formula": "Sr2PdSb2", "space_group": "C2/m", "property": "Bader charges", "method": {"name": "r²SCAN+rVV10, with Bader's analysis of the density", "program": "our DFT code", "known_error": "In our tests on over 100 crystals, our DFT code's and VASP's mean charges of an element differed by 0.01 e in the median, and by about 0.3 e at most, in perchlorates, where our DFT code's match a calculation with all the electrons."}, "notes": ["Sites are numbered by element in the order of the structure's list, and are given only where an element's atoms differ by 0.05 e or more.", "A Bader charge is not an oxidation state: in a salt it's usually smaller, and in an alloy it also counts how the atoms share the space.", "Our own script averages the atoms' charges, and gives any maximum of the density on a bond between two like atoms of a non-metal or metalloid to those atoms.", "Electrons between the atoms, as in an electride, count as an atom's unless the density has a maximum there.", "The values leave out spin–orbit coupling."], "values": {"mean_charges_e": {"Sr": 1.39, "Pd": -0.83, "Sb": -0.98}, "charges_of_unlike_sites_e": {"Sr1": 1.37, "Sr2": 1.42, "Sb1": -0.76, "Sb2": -1.2}, "mean_basin_volumes_Å3": {"Sr": 20.4, "Pd": 27.8, "Sb": 38.8}}, "structure": {"cell": {"a": 11.715, "b": 4.706, "c": 11.923, "beta": 117.06}, "sites": [["Sr", "4i", 0.0898, 0, 0.3993], ["Sr", "4i", 0.3003, 0, 0.8595], ["Pd", "4i", 0.4329, 0, 0.1868], ["Sb", "4i", 0.0388, 0, 0.9027], ["Sb", "4i", 0.3692, 0, 0.379]], "relaxed_in": "r²SCAN+rVV10", "starting_structure": "a calculated one from the Alexandria database"}, "ground_state": {"method": "r²SCAN+rVV10", "program": "our DFT code", "energy_above_hull_meV_per_atom": 37, "magnetic_order": "none"}, "run_times": {"this_property": ["Our DFT code, r²SCAN+rVV10 single point with Bader charges (10 atoms, 384 k-points): 21 s on 16 vCPUs (AMD EPYC)."]}}